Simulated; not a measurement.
{"formula": "Pb9O4Br10", "space_group": "P4/n", "property": "surface energy and band edges", "of": {"face": "(0 0 1)", "termination": "Br (out of 5 Br), with half a plane of Br at 0.98 Å, 4 Br (out of 5 Br) at 2.02 Å and 4 Pb at 2.54 Å beneath it as cut"}, "method": {"name": "r²SCAN+rVV10 on a slab, with HSE06 for the band edges that are marked so", "program": "dft", "known_error": "In our tests on ten faces, ionisation energies were on average 0.4 eV off in HSE06 and 0.8 in r²SCAN, and up to 1.1 and 1.7 too low (MgO), and seven faces' affinities 0.3 and 0.4 eV off on average, and up to 0.9 and 1.2; the surface energy is untested."}, "notes": ["The band edges are the crystal's own, and leave out the face's states in the gap.", "The cut isn't flat, but goes round some atoms.", "The cut breaks 16.0 Pb–Br (3.34 to 3.48 Å) bonds per nm², besides 5.3 Pb–Br (3.62 Å) and 2.7 O–Br (3.43 Å) contacts, for the two new faces together.", "The slab is bare and stoichiometric. A learned potential (PET-OMat) chose its cut and starting positions, from which r²SCAN+rVV10 relaxed it, with its middle held. A reconstruction may have been missed.", "The remaining notes are on the crystal's structure and ground state.", "The gap in r²SCAN+rVV10 is typically 20 to 30% too narrow, by our tests.", "With spin–orbit coupling a gap in r²SCAN+rVV10 is usually too narrow, so it needn't be nearer the real one than the gap without."], "caution": "The crystal's structure or ground state is in some doubt; see the notes after the results.", "values": {"surface_energy_J_per_m2": 0.35, "ionisation_energy_eV": 6.93, "electron_affinity_eV": 3.83, "ionisation_energy_hse06_eV": 7.29, "electron_affinity_hse06_eV": 3.66, "gap_at_face_eV": 3.0, "filled_surface_states_above_valence_top_eV": 0.11, "tensile_surface_stress_averaged_over_directions_N_per_m": 0.2, "outer_atoms_move_out_from_slab_middle_A": {"Br": 0.53}}, "structure": {"origin_choice": 2, "cell": {"a": 12.263, "c": 8.308}, "sites": [["Pb", "2c", 0.25, 0.25, 0.2173], ["Pb", "8g", 0.0081, 0.6778, 0.1881], ["Pb", "8g", 0.1093, 0.6977, 0.6462], ["O", "8g", 0.1403, 0.7063, 0.3739], ["Br", "2a", 0.25, 0.75, 0], ["Br", "2c", 0.25, 0.25, 0.8821], ["Br", "8g", 0.0421, 0.1228, 0.1253], ["Br", "8g", 0.0657, 0.1283, 0.5806]], "relaxed_in": "r²SCAN+rVV10", "starting_structure": "a calculated one from the Materials Project", "slab": {"atoms": 138, "thickness_A": 24.9, "surface_cell": {"a": 12.26, "b": 12.26, "gamma": 90.0}}}, "ground_state": {"method": "r²SCAN+rVV10", "program": "dft", "energy_above_hull_meV_per_atom": 0, "magnetic_order": "none"}, "notes_on_the_results": {"notes": ["The values leave out spin–orbit coupling, which takes the crystal's gap from 3.10 to 2.54 eV, and can move both band edges.", "Another cut of this face gives 0.34 J/m².", "The remaining notes are on the crystal's structure and ground state.", "The ground state's band edges weren't searched for again with spin–orbit coupling, so its gap with that may be too wide."]}, "run_times": {"this_property": ["The learned potential PET-OMat, first guess at the structure, which DFT may not use (46 atoms): 12 s on 4 vCPUs (AMD EPYC).", "The learned potential PET-OMat, screening and relaxations of candidate slabs, 4 runs: from 2.9 min (at most 128 atoms, 1 face) to 14 min (at most 200 atoms, 8 faces) on 16 vCPUs (AMD EPYC), summing to 28 min.", "r²SCAN+rVV10 relaxation in a fixed cell, 12 runs (cell with vacuum): from 74 s (92 atoms, 2 k-points, 10 steps) to 6.4 min (138 atoms, 2 k-points, 9 steps) on 16 vCPUs, summing to 32 min.", "r²SCAN+rVV10 single point, 26 runs: from 10 s (46 atoms, 2 k-points, cell with vacuum) to 9.1 min (138 atoms, 28 k-points, cell with vacuum) on 16 vCPUs, summing to 42 min.", "r²SCAN+rVV10 single point with band energies, 7 runs: from 13 s (46 atoms, 8 k-points, bands at 1 k-point) to 6.4 min (92 atoms, 6 k-points, bands at 17 k-points, cell with vacuum) on 16 vCPUs, summing to 26 min.", "HSE06 single point with band energies (46 atoms, 4 k-points, bands at 2 k-points): 49 s on 32 vCPUs (Intel Xeon).", "HSE06 single point, 6 runs (cell with vacuum): from 48 s (46 atoms, 2 k-points) to 7.3 min (92 atoms, 2 k-points) on 16 vCPUs, summing to 16 min.", "Together these used 39 vCPU-hours.", "These runs were for 7 cuts of its faces together."]}}